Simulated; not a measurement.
{"step": "Si–H–Si → Si–Si + H on a nearby anion, in a cell of charge +1", "site": "a vacancy of O", "place": "0.1 Å into the Si from interface 1, Si(001) under SiO₂", "stack": "SiO₂ on Si(001)", "series": ["the reactions of one O vacancy (at O197, a vacancy of O) in a stack of SiO₂ on Si(001), by the reagent", "the step Si–H–Si → Si–Si + H on a nearby anion, in a cell of charge +1, at the O vacancy of amorphous SiO₂ in a stack of SiO₂ on Si(001), by its depth at interface 1, Si(001) under SiO₂"], "model": "The clean cell has 258 atoms and is 12.2 × 12.2 Å in the plane. It repeats 18 Å of Si and 12 Å of amorphous SiO₂, with no vacuum. In the plane the Si has r²SCAN's lattice constant (a = 5.444 Å). The film is one small, fully bonded network of about 2.3 g/cm³, which stands in for the glass. The channel's atoms with one, two and three bonds to O number 2, 6 and 2 at interface 1, and 4, 5 and 2 at interface 2. The cell is one of 48 networks that were annealed by switching bonds under a model of springs, with six H atoms on chosen sorts of site. The learned potential PET-MAD relaxed the lowest, and r²SCAN chose among eight for a low energy, a clean gap, a small field in the channel and a usual density. The cell was aged until 47 anneals and pushes with PET-MAD proposed nothing that r²SCAN put 0.01 eV lower. r²SCAN then relaxed its atoms and its period. A real interface has many local structures, and this is only one.", "method": "Plane-wave PAW DFT in our DFT code, with waves that fade out about a cutoff of 510 eV and end at 561, the one k-point (¼, ¼, ¼) and 0.01 eV of Gaussian smearing. A model of springs sketched routes for this step, with its possible partners and the sides from which they meet. A learned potential followed those, and proposed 4 routes. The meta-GGA r²SCAN took a single point at each one's top, and relaxed the ends of the lowest 2, with all atoms free in a fixed lattice. It ran a climbing-image nudged elastic band of five inner images on 1 of them. The screened hybrid HSE06 then relaxed that route's ends and band again. The values in the double range-separated hybrid HISS are single points on HSE06's structures. A charge's periodic images are removed by this study's own solution of Komsa and Pasquarello's model for layered dielectrics. A band edge is the bulk's in the same functional, lined up by the potential in its layer. Every functional's start, top and end were solved with a search for lower electronic states. This is one step at one site of one model, and another mechanism can be lower. The energies have no vibrations, tunnelling or temperature.", "known_errors": "Against 10 measured activation energies of H₂'s reaction with dangling bonds and of the H's loss, with zero-point terms, HSE06 was 0.35 eV off on average (16% of their size). That missed our marks, but beat predicting no change between like cases. The others' mean misses were: HISS 0.36 eV (17%), r²SCAN 0.39 eV (18%). At the Si and Ge of a channel, its barriers counted from H₂ in the gas were on average 0.33 eV too low (21%), and its energies to free an H atom 0.48 eV too high (18%). Some of the measured barriers count from H₂ dissolved in the oxide, which could move that first error by 0.1 eV (6%) either way. Those are all in Si, SiGe, SiC or SiO₂, and no other material's, passivant's or step's energy was checked. In 162 cases drawn at random, a wider search from another seed found a top over 0.1 eV lower in r²SCAN for 11, by up to 1.05 eV (65% of its barrier). In 124 cases, VASP's r²SCAN barrier on the same structures differed by 0.01 eV on average (0.9%).", "notes": ["In HSE06 the path passes a well of at least 0.46 eV, so it is more than one step, and only one of its tops was climbed.", "In r²SCAN the path passes a well of at least 0.40 eV, so it is more than one step, and only one of its tops was climbed.", "In r²SCAN another route's end, with the products placed otherwise, lies 0.15 eV under this one's, so the barrier from there is that much higher."], "conventions": "The reaction energy is the end's less the start's. Each is this route's own local minimum, with the reactants or the products side by side, and their lowest form can lie well under it. Atoms keep their numbers in the clean stack, but for added ones and the site's own H, which follow those, and z runs across the layers. Each near atom is given in one periodic image, so a bond may cross the cell's edge. An IAO charge is an atom's charge in our DFT code's intrinsic atomic orbitals. This thin cell's gap is wider than the bulk's, so it can hold a carrier on atoms that it would leave in a thick layer.", "bonds_in_HSE06": {"broken": ["Si130–H259", "Si158–H259"], "formed": ["Si130–Si158", "O189–H259"]}, "barrier_eV": {"HSE06": 1.39, "HISS": 1.61, "r²SCAN": 1.39}, "reverse_barrier_eV": {"HSE06": 0.76, "HISS": 0.88, "r²SCAN": 0.63}, "reaction_energy_eV": {"HSE06": 0.64, "HISS": 0.73, "r²SCAN": 0.76}, "agreement_of_the_functionals": {"spread_of_the_barrier": "0.22 eV, or 16% of HSE06's barrier", "all_give_the_reaction_energy_one_sign": true}, "paths": {"HSE06": {"distance_along_it_angstrom": [0.0, 1.04, 2.29, 3.12, 4.35, 5.26, 6.24], "uncorrected_energy_eV": [0.0, 0.46, 0.74, 0.28, 1.4, 0.67, 0.62], "lengths_angstrom": {"Si130–Si158": [3.02, 2.91, 2.37, 2.37, 2.37, 2.4, 2.39], "Si130–H259": [1.78, 1.63, 1.6, 1.65, 2.0, 2.65, 3.23], "Si158–H259": [1.55, 1.63, 2.45, 2.81, 2.31, 2.28, 2.3], "O189–H259": [2.4, 2.23, 2.42, 2.52, 1.36, 0.98, 0.97]}}, "r²SCAN": {"distance_along_it_angstrom": [0.0, 1.03, 2.26, 3.17, 4.31, 5.17, 6.11], "uncorrected_energy_eV": [0.0, 0.52, 0.72, 0.32, 1.4, 0.79, 0.74], "lengths_angstrom": {"Si130–Si158": [3.02, 2.86, 2.37, 2.36, 2.37, 2.39, 2.39], "Si130–H259": [1.78, 1.63, 1.59, 1.65, 2.04, 2.64, 3.2], "Si158–H259": [1.55, 1.66, 2.51, 2.76, 2.33, 2.29, 2.31], "O189–H259": [2.4, 2.24, 2.47, 2.42, 1.36, 0.98, 0.97]}}}, "hydrogen's_vibrations_in_r²SCAN": {"moving_atoms_with_all_others_held": ["H259"], "harmonic_modes_per_cm": {"start": [742, 1013, 1923], "top": ["1174i", 792, 991], "end": [327, 1091, 3470]}, "zero_point_energy_to_add_eV": {"barrier": {"H": -0.117, "D": -0.083}, "reverse_barrier": {"H": -0.192, "D": -0.136}, "reaction_energy": {"H": 0.075, "D": 0.053}}}, "rates": {"about": "Estimates as (kT/h) exp(−barrier/kT), with any zero-point term above, and with no entropy or tunnelling. They are for atoms that already lie as at that end, so the supply of a reactant isn't in them. A barrier under 0.15 eV has none, nor has a path with no top between its ends, or an end that is held or that lies over a dip. The isotope ratio is from the harmonic partition functions of the modes above. An error of 0.1 eV is a factor of 18 at 125 °C, and of 6 at 400 °C.", "forward at 125 °C": {"log10_per_second": {"HSE06": -3.2, "HISS": -6.0, "r²SCAN": -3.2}, "spread_in_decades": 2.8, "rate_over_that_with_D_for_every_moving_H": 2.8}, "forward at 400 °C": {"log10_per_second": {"HSE06": 3.6, "HISS": 2.0, "r²SCAN": 3.6}, "spread_in_decades": 1.6, "rate_over_that_with_D_for_every_moving_H": 1.9}, "reverse at 125 °C": {"log10_per_second": {"HSE06": 5.7, "HISS": 4.2, "r²SCAN": 7.4}, "spread_in_decades": 3.2, "rate_over_that_with_D_for_every_moving_H": 5.8}, "reverse at 400 °C": {"log10_per_second": {"HSE06": 8.9, "HISS": 8.0, "r²SCAN": 9.9}, "spread_in_decades": 1.9, "rate_over_that_with_D_for_every_moving_H": 2.9}}, "electrons_in_HSE06": {"gap of Si, eV": 1.13, "start": {"iao_charges": {"H259": -0.18, "Si158": 1.7, "Si130": 0.83, "O189": -0.92}}, "top": {"iao_charges": {"H259": 0.21, "Si158": 1.44, "Si130": 0.61, "O189": -0.82}}, "end": {"iao_charges": {"H259": 0.42, "Si158": 1.4, "Si130": 0.54, "O189": -0.73}}}, "ends_in_HSE06": {"start": [{"atom": "H259", "bonds_angstrom": {"Si158": 1.55, "Si130": 1.781}, "bond_angles_degrees": [129.6]}, {"atom": "Si158", "bonds_angstrom": {"H259": 1.55, "O225": 1.58, "O238": 1.587, "O189": 1.596}, "bond_angles_degrees": [99.4, 106.1, 107.6, 112.1, 113.4, 116.5]}, {"atom": "Si130", "bonds_angstrom": {"O181": 1.616, "H259": 1.781, "Si120": 2.318, "Si111": 2.334}, "bond_angles_degrees": [85.7, 109.8, 112.2, 113.8, 114.6, 118.3]}, {"atom": "O189", "bonds_angstrom": {"Si158": 1.596, "Si121": 1.657}, "bond_angles_degrees": [135.2]}], "end": [{"atom": "H259", "bonds_angstrom": {"O189": 0.971}}, {"atom": "Si158", "bonds_angstrom": {"O225": 1.598, "O238": 1.602, "O189": 1.759, "Si130": 2.387}, "bond_angles_degrees": [91.9, 99.3, 100.4, 113.2, 116.2, 126.2]}, {"atom": "Si130", "bonds_angstrom": {"O181": 1.639, "Si120": 2.353, "Si158": 2.387, "Si111": 2.395}, "bond_angles_degrees": [102.1, 107.3, 110.2, 110.6, 111.9, 114.1]}, {"atom": "O189", "bonds_angstrom": {"H259": 0.971, "Si158": 1.759, "Si121": 1.782}, "bond_angles_degrees": [110.8, 111.9, 137.0]}]}, "near_atoms_in_HSE06_angstrom": {"start": {"H259": [-1.46, 0.69, 1.56], "O189": [-0.23, -1.24, 0.83], "Si111": [0.6, 1.45, -1.22], "Si130": [-1.45, 1.32, -0.11], "Si158": [-1.06, -0.71, 2.09], "Si121": [0.11, -2.73, 0.19], "Si102": [1.21, -0.42, -2.51], "Si114": [1.95, -2.19, -1.12], "O183": [2.53, 1.36, 1.44], "Si122": [2.3, 2.31, 0.12], "O225": [-0.16, -0.49, 3.38], "Si120": [-3.07, 0.25, -1.37], "O181": [-1.95, 2.71, 0.55], "O238": [-2.41, -1.51, 2.3], "O196": [0.48, -3.64, 1.49], "Si119": [-1.82, -3.39, -1.09], "Si125": [3.74, -1.5, 0.3], "Si101": [-0.06, 3.24, -2.65], "Si131": [3.6, 0.23, 1.94], "O251": [3.16, -0.33, 3.41], "Si126": [-4.81, -0.48, -0.05], "Si128": [-2.42, 4.24, 0.07], "Si165": [-0.04, 0.02, 4.92], "O195": [-4.85, 0.58, 1.18], "Si107": [-3.74, 2.13, -2.61], "Si153": [-3.07, -2.88, 2.89], "O222": [-1.93, -3.58, 3.75], "O243": [-1.45, 0.68, 5.3]}, "top, those over 0.1 Å from the start": {"H259": [0.0, 0.0, 0.0], "O189": [-0.13, -1.12, 0.76], "Si111": [0.55, 1.34, -1.13], "Si130": [-1.6, 1.16, 0.31], "Si158": [-1.13, -0.48, 1.95], "O225": [-0.26, -0.32, 3.28], "O181": [-1.93, 2.69, 0.72], "O238": [-2.32, -1.54, 2.15], "Si101": [-0.12, 3.16, -2.57], "Si165": [-0.09, 0.1, 4.85]}, "end, those over 0.1 Å from the start": {"H259": [0.92, -0.85, 1.0], "O189": [0.06, -1.29, 1.0], "Si111": [0.48, 1.41, -1.18], "Si130": [-1.46, 1.18, 0.2], "Si158": [-1.14, -0.41, 1.95], "Si121": [0.15, -2.86, 0.15], "O183": [2.47, 1.23, 1.39], "O225": [-0.29, -0.19, 3.28], "O181": [-1.98, 2.65, 0.72], "O238": [-2.27, -1.54, 2.1], "O196": [0.49, -3.79, 1.43], "Si128": [-2.42, 4.14, 0.15], "Si165": [-0.13, 0.19, 4.86], "Si153": [-2.98, -2.82, 2.84], "O243": [-1.56, 0.76, 5.29]}}, "run_times": ["r²SCAN relaxation in our DFT code (258 atoms): 66 s on 16 vCPUs (AMD EPYC).", "r²SCAN single point with a search for lower states in our DFT code, 4 runs (258 atoms): 119 to 382 s each on 16 vCPUs (AMD EPYC, Intel Xeon, Intel Xeon Platinum 8259CL).", "sketches of the reaction's routes from a model of springs: 5 s on 2 vCPUs (Intel Xeon).", "searches for saddles and their ends with a learned potential, and not DFT (258 atoms): 25 s on one shared H100.", "r²SCAN single point in our DFT code, 4 runs (258 atoms): 56 to 116 s each on 16 vCPUs (Intel Xeon).", "r²SCAN relaxation of a reaction's end in our DFT code, 4 runs (258 atoms): 82 to 191 s each on 16 vCPUs (AMD EPYC, Intel Xeon).", "r²SCAN elastic band in our DFT code (258 atoms): 732 s on 16 vCPUs (AMD EPYC).", "HSE06 relaxation in our DFT code (258 atoms): 20 s on one H100.", "HSE06 single point with a search for lower states in our DFT code (258 atoms): 34 s on one H200.", "HSE06 relaxation of a reaction's end in our DFT code, 2 runs (258 atoms): 561 to 590 s each on 16 vCPUs (AMD EPYC, Intel Xeon).", "HSE06 elastic band in our DFT code (258 atoms): 4,145 s on 32 vCPUs (AMD EPYC 9755).", "HSE06 single point with a search for lower states in our DFT code, 3 runs (258 atoms): 708 to 798 s each on 32 vCPUs (AMD EPYC, Intel Xeon).", "HISS single point with a search for lower states in our DFT code, 3 runs (258 atoms): 699 to 1,568 s each on 32 vCPUs (AMD EPYC, Intel Xeon).", "HISS single point with a search for lower states in our DFT code (258 atoms): 60 s on one H200.", "r²SCAN displacements of hydrogen in our DFT code, 3 runs (258 atoms): 171 to 327 s each on 16 vCPUs (AMD EPYC, Intel Xeon 6975P-C, Intel Xeon Platinum 8488C)."]}